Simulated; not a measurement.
{"formula": "HfNbSb", "space_group": "I4/mmm", "property": "relaxed structure and formation energy", "method": {"name": "r²SCAN", "program": "dft", "known_error": "On compounds other than oxides and halides in our tests, it missed measured formation enthalpies by 0.06 eV per atom and volumes by 1.6% on average. Its competing phases and elements may have used any of our builds. Put on one zero, their energies agreed within 0.13 meV per atom in nine of ten, but about one magnetic run in fifty ended in another state."}, "notes": ["A learned potential took the relaxation's first steps, and DFT finished it. No distortion of lower symmetry was looked for, except any that an order of spins or orbitals brings, so the crystal may be unstable against one.", "The values with spin–orbit coupling rest on a further run, with no atom moved. All the others leave it out.", "The hull is built from a list of measured and predicted phases of these elements, in the same method. Most of those were relaxed by a learned potential and then loosely by DFT, which in a few left the potential's cell as it was.", "In our tests the cohesive energies of 22 transition metals missed by 0.4 eV per atom on average, and a compound carries its elements' errors in proportion.", "The states at the Fermi level are averaged over about 0.1 eV.", "The formation energy is relative to hcp Hf, bcc Nb and rhombohedral Sb."], "structure": {"cell": {"a": 4.127, "c": 14.711}, "sites": [["Hf", "4e", 0, 0, 0.1614], ["Nb", "4c", 0, 0.5, 0], ["Sb", "4e", 0, 0, 0.3588]], "relaxed_in": "r²SCAN", "before_relaxation": {"source": "a calculated one, made by putting other elements into a structure from the Materials Project or the Crystallography Open Database and relaxing it with the learned potential PET-OMat", "space_group": "I4/mmm", "cell": {"a": 4.152, "c": 14.721}, "sites": [["Hf", "4e", 0, 0, 0.1612], ["Nb", "4c", 0, 0.5, 0], ["Sb", "4e", 0, 0, 0.3592]]}}, "values": {"formation_energy_eV_per_atom": -0.491, "energy_above_hull_meV_per_atom": 0, "cohesive_energy_eV_per_atom": 5.6, "band_gap_eV": 0.0, "states_at_fermi_level_per_eV_per_atom": 0.51, "unenhanced_sommerfeld_coefficient_mJ_per_K2_per_mol_of_atoms": 1.2, "density_g_per_cm3": 10.42, "volume_Å3_per_atom": 20.88, "magnetic_order": "none", "formation_energy_with_spin_orbit_eV_per_atom": -0.49, "band_gap_with_spin_orbit_eV": 0.0, "states_at_fermi_level_with_spin_orbit_per_eV_per_atom": 0.51, "dimensions_of_bonding": 3, "is_polar": false, "nearest_neighbours_Å": {"Hf–Sb": 2.9, "Nb–Nb": 2.92}, "neighbours": {"Hf": "5 Sb (1 at 2.90 and 4 at 2.93 Å) and 4 Nb at 3.15 Å", "Nb": "4 Nb at 2.92 Å, 4 Sb at 2.93 Å and 4 Hf at 3.15 Å [cuboctahedron]", "Sb": "5 Hf (1 at 2.90 and 4 at 2.93 Å) and 4 Nb at 2.93 Å"}, "shortest_distances_of_other_pairs_Å": {"Hf–Hf": 3.91}, "lowest_mixture_of_other_formulas": [{"formula": "Hf5Sb3", "space_group": "I4/mcm", "share_of_atoms": 0.444, "formation_energy_eV_per_atom": -0.557, "structure_is_by_analogy": true}, {"formula": "Nb3Sb", "space_group": "Pm-3n", "share_of_atoms": 0.444, "formation_energy_eV_per_atom": -0.364, "structure_is_from": "the Materials Project"}, {"formula": "HfSb", "space_group": "Cmcm", "share_of_atoms": 0.111, "formation_energy_eV_per_atom": -0.624, "structure_is_from": "the Materials Project"}], "energy_above_that_mixture_meV_per_atom": -12}, "notes_on_the_results": {"notes": ["Another structure of this formula, one built by analogy with a form of HfNbP, in space group Pnma, lies 3 meV per atom above the crystal, which counts as a tie, and its volume is about 2% smaller.", "No lower state came from starting with parallel or opposed spins. The first, coarse run had moments, which died in the relaxation."]}, "run_times": {"relaxation_and_ground_state": ["r²SCAN single point, 12 runs: from 5 s (6 atoms, 243 k-points, spin-polarised, light settings) to 57 s (12 atoms, 144 k-points, spin-polarised, light settings) on 4 vCPUs, summing to 3.5 min.", "r²SCAN relaxation, 2 runs (6 atoms, 400 k-points, spin-polarised, 7 steps): 39 to 56 s each on 4 vCPUs (Intel Xeon).", "r²SCAN single point with band energies (6 atoms, 400 k-points, bands at 172 k-points): 23 s on 4 vCPUs (Intel Xeon 6975P-C).", "r²SCAN single point with density of states (6 atoms, 147 k-points, 1,176-point k-mesh for the density of states): 9 s on 4 vCPUs (Intel Xeon 6975P-C).", "r²SCAN+SOC single point with density of states (6 atoms, 147 k-points, 1,176-point k-mesh for the density of states): 42 s on 4 vCPUs (Intel Xeon Platinum 8375C).", "Together these used 25 vCPU-minutes."]}}